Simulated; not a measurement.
{"formula": "PbBrCl", "space_group": "Pnma", "property": "refractive index and optical absorption", "method": {"name": "r²SCAN with spin–orbit coupling, by independent particles, with the shift that would give HSE06's gap without the coupling, and without excitons, local fields or phonons", "program": "dft", "known_error": "In our tests it missed 15 measured gaps of compounds of Tl, Pb or Bi by 0.4 eV on average, mostly too low, and eight refractive indices were 4% too high."}, "notes": ["Each transition is smeared by 0.1 eV, which limits how well an onset is placed.", "In our tests on five halides of Tl or Pb, HSE06's gap with the coupling was 0.4 to 1.0 eV narrower than the measured one.", "The remaining notes are on the crystal's structure and ground state.", "Without spin–orbit coupling, the gap in r²SCAN+rVV10 of a halide of Tl or Pb is typically about 10% too narrow.", "With spin–orbit coupling a gap in r²SCAN+rVV10 is usually too narrow, so it needn't be nearer the real one than the gap without."], "caution": "The crystal's structure or ground state is in some doubt; see the notes after the results.", "values": {"refractive_index_at_long_wavelengths": 2.38, "electronic_permittivity": 5.65, "refractive_index_at_589_nm": 2.52, "refractive_index_at_589_nm_by_polarisation": {"along a": 2.52, "along b": 2.54, "along c": 2.49}, "birefringence_at_long_wavelengths": 0.042, "birefringence_at_589_nm": 0.052, "abbe_number": 13, "onset_of_direct_absorption_at_1_per_μm_eV": 3.88, "onset_above_band_gap_eV": 0.23, "onset_of_direct_absorption_at_10_per_μm_eV": 3.91, "direct_absorption_at_589_nm_per_μm": 0, "efficiency_of_an_ideal_solar_cell_0.5_μm_thick_by_direct_absorption_percent": 0.1}, "structure": {"cell": {"a": 7.755, "b": 4.572, "c": 9.179}, "sites": [["Pb", "4c", 0.247, 0.25, 0.1045], ["Br", "4c", 0.4719, 0.25, 0.8318], ["Cl", "4c", 0.3585, 0.25, 0.4318]], "relaxed_in": "r²SCAN+rVV10", "starting_structure": "a calculated one from the Materials Project"}, "ground_state": {"method": "r²SCAN+rVV10", "program": "dft", "energy_above_hull_meV_per_atom": 0, "magnetic_order": "none"}, "notes_on_the_results": {"notes": ["Every transition is moved up by 0.49 eV, which without the coupling would make the least direct gap 4.55 eV, as in HSE06. The coupling narrows r²SCAN's least direct gap by 0.68 eV, to 3.39 eV, which the shift makes 3.88 eV. It narrows r²SCAN's band gap by 0.71 eV, and the same change turns the 4.35 eV in HSE06 into 3.64 eV.", "Up to 11 eV, the mean ε₂, smoothed, has peaks of 11 at 4.6 eV and 8.9 at 6.4 eV.", "Without the coupling, by the same functional and shift, absorption would reach 1 per μm at 4.55 eV, which is 0.20 eV above its band gap of 4.35 eV; the index at 589 nm would be 2.41; the Abbe number would be 17.3; a film's efficiency would be 0.0%.", "The remaining notes are on the crystal's structure and ground state.", "Learned potentials relaxed some other structures of this formula and put them higher, and DFT didn't calculate them, so one may still be lower."]}, "run_times": {"this_property": ["r²SCAN single point, 2 runs (12 atoms): 8 s (45 k-points) and 11 s (112 k-points) on 4 vCPUs (AMD EPYC).", "r²SCAN single point with band energies (12 atoms, 45 k-points, bands at 68 k-points): 8 s on 16 vCPUs (AMD EPYC).", "r²SCAN single point with band energies, 3 runs (12 atoms, 45 k-points): from 11 s (bands at 10 k-points) to 14 s (bands at 49 k-points) on 4 vCPUs (AMD EPYC), summing to 38 s.", "HSE06 single point with band energies (12 atoms, 16 k-points, bands at 10 k-points): 23 s on 16 vCPUs (AMD EPYC).", "r²SCAN+SOC single point with band energies (12 atoms, 45 k-points, with a search for the band edges over many further k-points): 12 s on 16 vCPUs (AMD EPYC).", "r²SCAN+SOC single point with independent-particle optics (12 atoms, 72 k-points, 1,944-point k-mesh for the optics, 118 empty bands): 22 min on 32 vCPUs (AMD EPYC).", "r²SCAN single point with independent-particle optics (12 atoms, 72 k-points, 1,944-point k-mesh for the optics, 59 empty bands): 2.2 min on 16 vCPUs (AMD EPYC).", "r²SCAN single point with independent-particle optics (12 atoms, 54 k-points, 59 empty bands): 4.8 min on 4 vCPUs (AMD EPYC).", "Together these used 13 vCPU-hours."]}}